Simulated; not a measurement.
{"formula": "SiC", "space_group": "R3m", "property": "point defect", "of": {"defect": "Al on C's site", "site": ["C", "3a", 0, 0, 0.2739]}, "method": {"name": "r²SCAN supercell at one k-point, searched from several starting structures in PBEsol, corrected for its size, and set against HSE06's band edges", "program": "VASP 6.6.1, with our DFT code for the band edges and the permittivity, and pydefect 0.10.1 for the correction", "known_error": "Twenty-four acceptors' levels were 0.26 eV from measured ones on average, and mostly too deep; formation energies were 0.5 eV off for Schottky and Frenkel pairs, nearly all in halides, and a like calculation of neutral oxygen vacancies was 0.8 eV off."}, "notes": ["The remaining notes are on the crystal's structure and ground state.", "The gap in r²SCAN is typically 20 to 30% too narrow, by our tests."], "structure": {"cell": {"a": 3.079, "c": 52.864}, "sites": [["Si", "3a", 0, 0, 0], ["Si", "3a", 0, 0, 0.0953], ["Si", "3a", 0, 0, 0.2381], ["Si", "3a", 0, 0, 0.381], ["Si", "3a", 0, 0, 0.5238], ["Si", "3a", 0, 0, 0.6191], ["Si", "3a", 0, 0, 0.8095], ["C", "3a", 0, 0, 0.0357], ["C", "3a", 0, 0, 0.131], ["C", "3a", 0, 0, 0.2739], ["C", "3a", 0, 0, 0.4168], ["C", "3a", 0, 0, 0.5595], ["C", "3a", 0, 0, 0.6548], ["C", "3a", 0, 0, 0.8453]], "relaxed_in": "r²SCAN", "starting_structure": "a calculated one from the Materials Project"}, "values": {"host_band_gap_eV": 2.74, "stable_charges": [3, 2, 1, 0, -1], "further_charges_may_be_stable": true, "transition_levels": [{"charges": "+3/+2", "above_valence_band_eV": 0.85, "below_conduction_band_eV": 1.89}, {"charges": "+2/+1", "above_valence_band_eV": 0.86, "below_conduction_band_eV": 1.87}, {"charges": "+1/0", "above_valence_band_eV": 1.5, "below_conduction_band_eV": 1.24}, {"charges": "0/-1", "above_valence_band_eV": 2.35, "below_conduction_band_eV": 0.38}], "formation_energy_with_fermi_level_at_valence_band_top_eV": {"+3": 4.12, "+2": 4.97, "+1": 5.83, "0": 7.33, "-1": 9.69}, "formation_energy_with_fermi_level_in_mid_gap_eV": 7.2, "growth_for_these_energies": {"favours_the_defect": "most", "chemical_potentials_from_elements_at_0_K_eV": {"Al": 0.0, "C": -0.6}, "in_equilibrium_with": ["elemental Al", "elemental Si"]}, "unpaired_electrons": {"+3": null, "+2": null, "+1": null, "0": 1, "-1": 0}, "capture_of_a_carrier": {"charge_before": -1, "captures": "hole", "zero_phonon_line_eV": 2.35, "relaxation_energy_eV": 0.31, "mean_phonon_energy_meV": 91, "huang_rhys_factor": 3.4, "classical_barrier_to_nonradiative_capture_eV": 3.39, "emission_peak_if_radiative_eV": 2.04, "emission_width_at_300_K_eV": 0.41}}, "measured": ["Measured on SiC (phase not stated): defect level above the valence band 201 meV (for Al, acceptor, cubic site).", "Measured on SiC (4H, P63mc): defect level above the valence band 190 meV, or 0.19 eV (for Al, shallow acceptor).", "Measured on SiC (4H, P63mc): defect level above the valence band 0.2 eV (for Al, acceptor).", "Measured on SiC (6H, P63mc): defect level above the valence band 239 meV (for Al, shallow acceptor).", "Measured on SiC (4H, P63mc): defect level above the valence band 190 meV (for Al, shallow acceptor).", "Measured on SiC (phase not stated): defect level above the valence band 0.275 eV (for Al, acceptor)."], "ground_state": {"method": "r²SCAN", "program": "our DFT code", "energy_above_hull_meV_per_atom": 0, "magnetic_order": "none"}, "notes_on_the_results": {"notes": ["Charges from +3 to −1 were calculated, in a supercell of 126 atoms whose images lie 9.2 Å apart. There, at one mean-value k-point, away from Γ, VASP relaxed 21 defect structures with PBEsol, and then, with r²SCAN, the best at each charge that the defect held. A relaxation stops, often at its first step in the second functional, once it is predicted to gain under 4 meV more in the first or 8 meV in the second, and that gain is counted. One that runs out of steps may have up to 50 meV left. The size correction (after Kumagai and Oba) uses a static permittivity of 9.8 to 10.2 by axis. Of three sites it is on the one that is lowest at a charge of −1, by 0.03 and 0.04 eV in PBEsol. Its other charges were started only there, and on another site its levels may differ. Of the seven sites that C has, only three were calculated.", "Aligned by the mean electrostatic potential, HSE06's valence-band top lies 0.49 eV below r²SCAN's, and its conduction-band bottom 0.02 eV above r²SCAN's, whose gap is 2.22 eV with the supercell's settings. Unless it is said below, a deep level stays put while those edges move, so its depth changes by that edge's shift.", "At a charge of −1, it has 4 Si at 2.16 to 2.20 Å, where C had 4 Si at 1.89 Å. At a charge of 0, with one unpaired electron and 61% of the atoms' spin on one Si, one Al and two C, it has 4 Si at 2.18 to 2.24 Å, where C had 4 Si at 1.89 Å. At a charge of +1, with two unpaired electrons and 50% of the atoms' spin on one Al and three Si, it has 4 Si at 2.18 to 2.24 Å, where C had 4 Si at 1.89 Å. At a charge of +2, with one unpaired electron and 46% of the atoms' spin on two Si and one Al, it has 4 Si at 2.18 to 2.35 Å, where C had 4 Si at 1.89 Å. At a charge of +3, with two unpaired electrons and 47% of the atoms' spin on three Si, it has 3 C at 2.03 Å and 3 Si at 2.25 Å, where C had 4 Si at 1.89 Å (of which 1 Si is now 3.63 Å away), and lies 1.5 Å off the site.", "At a charge of −1 the defect can capture a hole from the valence-band top, which frees 2.35 eV. The atoms then move, by 0.7 amu^½ Å in mass-weighted distance, and give 0.31 eV to phonons, so the emission peaks at 2.04 eV. Of that relaxation, 0.07 eV is the correction for the cell's size, mostly for the ions' polarisation beyond it. The motion and its forces are only those within the cell. By the forces that set off that motion, the phonons' mean energy is 91 meV, and so the Huang–Rhys factor is 3.4. That makes the band 0.39 eV wide at half its height in the cold, and 0.41 eV at 300 K. The two states' parabolas cross 3.4 eV up, which is the classical barrier to capture without light. Any error in HSE06's gap passes into these energies. Stiff modes rule the phonons' mean energy, so the Huang–Rhys factor is a lower bound. In our tests in GaN, this method's emission peaks were 0.15 to 0.9 eV too low.", "The spin isn't settled, since with no unpaired electrons the charge of +3 lies only about 0.13 eV higher than with two; and with three unpaired electrons the charge of +2 lies only about 0.03 eV higher than with one; and with no unpaired electrons the charge of +1 lies only about 0.04 eV higher than with two.", "The charge +2 is stable by only 0.01 eV, which is within this method's error, so it may not be stable at all. No charge more positive than +3 was calculated, though it may reach one, so a level may be missing, and the formation energy too high. Each charge's spin was chosen at a k-point that splits degenerate levels, and in PBEsol unless another came close there, so a higher one may be the true one. Only the nearest neighbours are listed, so longer bonds may be left out. HSE06 often makes so wide a gap too narrow, by a few tenths of an eV or, in the widest, by over 2 eV, so levels may lie further from one edge or both than is given, and one just inside the true gap may be missed. The edges' error also passes into the formation energies of charged states, and of those with a shallow or localised carrier."]}, "run_times": {"this_property": ["Our DFT code, r²SCAN single point (14 atoms, 64 k-points): 6 s on 4 vCPUs (AMD EPYC).", "Our DFT code, HSE06 single point with band energies (14 atoms, 64 k-points, bands at 1 k-point): 23 s on 16 vCPUs (AMD EPYC).", "Our DFT code, r²SCAN single point with band energies (14 atoms, 169 k-points, bands at 4 k-points): 10 s on 4 vCPUs (AMD EPYC).", "Our DFT code, r²SCAN DFPT Γ-point phonons, permittivity and Born charges with their ground state (14 atoms, 64 k-points, further k-points of its own for the field's response): 23 s on 16 vCPUs (AMD EPYC).", "pydefect, finite-size charge corrections, 27 runs: 2 to 4 s each on 4 vCPUs (AMD EPYC), summing to 86 s.", "Its runs, timed or not, include those on the perfect crystal, and any on an element, but not those behind its hull of competing phases."]}}